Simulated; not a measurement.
{"material": "amorphous BeO on monolayer MoTe₂", "family": "amorphous insulators on monolayer channels", "design": {"channel": "MoTe2", "host": "Be", "guest": null, "share": 0.2, "nitrogen": 0}, "what": "one periodic stack of amorphous BeO and monolayer MoTe₂, with two interfaces", "formula": "Be104Mo12H8O108Te24", "method": "A stack is periodic, with one perfect trigonal prismatic sheet of 12 formula units between the two faces of a film of the insulator. The film was melted and quenched alone by the learned potential PET-MAD, with every mass set to 25 u, and four hydrogens on each face, which extra anions balance (two H₂O in an oxide). Restraints kept it within 21 Å, the anions apart, and each hydrogen on an anion near its face. That potential, with D3's dispersion, laid the sheet on the film and set the stack's height. Then r²SCAN+rVV10 relaxed its atoms for up to about eight steps at Γ, and r²SCAN at one other k-point lined up the sheet and the film's middle by the potentials at their atoms. The insulator's edges are medians over 6 cells of the glass alone, which PET-MAD quenched and r²SCAN relaxed. They are from PBE0 with 1/ε∞ of exact exchange, in one snapshot of PET-MAD's zero-point and 300 K vibrations. The sheet is cut from the 2H crystal, as r²SCAN+rVV10 relaxes that. Its edges are the free sheet's in HSE06, each moved as spin–orbit coupling moves r²SCAN's. The code is our DFT code, but for the crystal, the spin–orbit shifts and the glass's ε∞, which are VASP's.", "check_against_measurements": {"summary": "This method failed its check, against 20 barriers for holes by photoemission on MoS₂ and WS₂ of one or more layers. A change of insulator was 1.31 eV off (root mean square), where 0.5 was allowed and predicting no change gives 1.28. The values were 1.0 eV off, and the worst, one each of TiO₂ and ZnO, 2.5 eV. Three changes of channel on silica were 0.95 eV off, against 0.57. Six conduction edges by internal photoemission were from 0.4 eV too low to 1.4 eV too high. These figures are from before hydrogen was tethered to the anions in the melt. The channel's gap, which the barrier for electrons subtracts, is unchecked, as are the density, the permittivity and the bonds.", "properties": {}}, "caveats": ["The barriers rest on the dipoles of the film's faces, which the potential and the assumed amount of hydrogen set, and the standard errors leave that out. The potential feels no long-range field, and nothing keeps a film unpolarised. So a stack's barriers are for the film's middle, between faces whose own can differ by 2 eV. An insulator that is grown on a sheet may meet it quite differently, and its screening of the sheet's gap isn't included.", "A stack has a gap if r²SCAN gives it over 0.3 eV at its one k-point. The others are averaged in, and the mean is unsound if they are the majority.", "By our own rule, a cell is partly crystallised if its cations' strongest Bragg peak is over half a perfect crystal's. Glassy ones have 0.15 to 0.4 of it, and some lie between.", "The hybrid's gaps of these glasses can miss those of real films by about 2 eV either way. Silica's is 9.9 eV against a measured 8.9 (Afanas'ev and Stesmans, 2000).", "The quick quench leaves defects in some films, such as molecules of water, or silicon with under four anions."], "this_stack": {"electron_barrier_ev": 3.335, "hole_barrier_ev": 3.627, "r2scan_gap_at_one_k_point_ev": 1.512}, "mean_of_all_stacks": {"electron_barrier_ev": 3.506, "hole_barrier_ev": 3.456, "percent_with_a_gap": 100.0}, "partly_crystallised": false, "strongest_bragg_peak_of_the_cations": 0.143, "closest_pair_across_without_hydrogen": {"atoms": "Te–O", "angstrom": 3.0}, "hydrogens_on_no_anion": 0, "oxygens_with_two_or_more_hydrogens": 0, "quench_ps": 15.3, "structure_from_learned_potential": {"lattice_angstrom": [[12.271, 0.0, 0.0], [-6.135, 10.627, 0.0], [0.0, 0.0, 24.59]], "sites_fractional": [["Mo", 0.1699, 0.6909, 0.0709], ["Te", 0.835, 0.3554, 0.9972], ["Te", 0.8371, 0.3588, 0.1438], ["Mo", 0.3358, 0.0254, 0.0724], ["Te", 0.0039, 0.6914, 0.9973], ["Te", 0.0026, 0.6899, 0.1426], ["Mo", 0.1686, 0.1901, 0.0718], ["Te", 0.8357, 0.8583, 0.9986], ["Te", 0.8366, 0.857, 0.1444], ["Mo", 0.335, 0.5235, 0.0729], ["Te", 0.0016, 0.1892, 0.9984], ["Te", 0.0013, 0.1912, 0.1444], ["Mo", 0.5029, 0.8586, 0.0728], ["Te", 0.1707, 0.524, 0.9983], ["Te", 0.167, 0.5235, 0.1448], ["Mo", 0.5019, 0.3565, 0.0712], ["Te", 0.1708, 0.0255, 0.998], ["Te", 0.1676, 0.023, 0.1452], ["Mo", 0.6691, 0.6921, 0.0713], ["Te", 0.3346, 0.3574, 0.9993], ["Te", 0.3366, 0.3567, 0.1449], ["Mo", 0.8352, 0.0238, 0.072], ["Te", 0.4998, 0.6907, 0.0001], ["Te", 0.5032, 0.6911, 0.1453], ["Mo", 0.6697, 0.1907, 0.0717], ["Te", 0.3372, 0.86, 0.9996], ["Te", 0.3345, 0.8571, 0.1451], ["Mo", 0.837, 0.5239, 0.0698], ["Te", 0.5026, 0.1898, 0.9987], ["Te", 0.5037, 0.1918, 0.1449], ["Mo", 0.0034, 0.8581, 0.0708], ["Te", 0.6679, 0.5233, 0.9977], ["Te", 0.6712, 0.5262, 0.1421], ["Mo", 0.0025, 0.3574, 0.0707], ["Te", 0.6686, 0.0233, 0.9987], ["Te", 0.6698, 0.0251, 0.1454], ["O", 0.5123, 0.4521, 0.6421], ["O", 0.7495, 0.1546, 0.5454], ["Be", 0.3658, 0.3748, 0.6142], ["O", 0.8908, 0.8993, 0.6857], ["Be", 0.4341, 0.8969, 0.4847], ["O", 0.2612, 0.1032, 0.2918], ["Be", 0.9375, 0.9684, 0.7385], ["Be", 0.4665, 0.5443, 0.541], ["O", 0.3179, 0.47, 0.6348], ["Be", 0.0646, 0.8123, 0.3978], ["O", 0.5917, 0.0881, 0.3694], ["O", 0.865, 0.4751, 0.451], ["O", 0.8835, 0.6681, 0.818], ["O", 0.5575, 0.6593, 0.6809], ["Be", 0.0224, 0.2654, 0.5933], ["O", 0.3777, 0.3914, 0.5496], ["O", 0.0051, 0.7598, 0.6815], ["Be", 0.1915, 0.3959, 0.6676], ["O", 0.5324, 0.4721, 0.3852], ["Be", 0.532, 0.2559, 0.4433], ["Be", 0.2627, 0.509, 0.5814], ["O", 0.3678, 0.7826, 0.8763], ["Be", 0.6242, 0.6104, 0.6301], ["Be", 0.1099, 0.5937, 0.5679], ["O", 0.0401, 0.6789, 0.3898], ["O", 0.9547, 0.9449, 0.5147], ["O", 0.7062, 0.7427, 0.3724], ["Be", 0.3528, 0.2065, 0.6802], ["Be", 0.6286, 0.3761, 0.7843], ["Be", 0.7991, 0.5244, 0.2894], ["O", 0.7896, 0.6011, 0.4117], ["O", 0.8258, 0.4049, 0.5518], ["Be", 0.7873, 0.4698, 0.6899], ["Be", 0.406, 0.5955, 0.472], ["Be", 0.3375, 0.7154, 0.8149], ["Be", 0.4304, 0.4084, 0.8532], ["O", 0.6995, 0.1724, 0.6731], ["O", 0.9073, 0.2768, 0.7134], ["O", 0.0088, 0.6261, 0.5931], ["Be", 0.6132, 0.7853, 0.5771], ["O", 0.1412, 0.1385, 0.4169], ["O", 0.7021, 0.5156, 0.5122], ["Be", 0.0833, 0.0388, 0.8208], ["O", 0.3381, 0.2189, 0.7408], ["Be", 0.8626, 0.7904, 0.8084], ["O", 0.0381, 0.0201, 0.3268], ["O", 0.8228, 0.0576, 0.6375], ["O", 0.7371, 0.4695, 0.7476], ["O", 0.5725, 0.0191, 0.8538], ["O", 0.9146, 0.645, 0.2637], ["Be", 0.3099, 0.0924, 0.7743], ["O", 0.5928, 0.8571, 0.4159], ["Be", 0.3724, 0.9401, 0.757], ["O", 0.7641, 0.7542, 0.48], ["O", 0.2326, 0.6204, 0.5994], ["O", 0.5126, 0.213, 0.3015], ["Be", 0.3115, 0.8919, 0.5632], ["Be", 0.2384, 0.99, 0.5339], ["Be", 0.7493, 0.3416, 0.4275], ["O", 0.4976, 0.7731, 0.6075], ["O", 0.1049, 0.3275, 0.7676], ["O", 0.2541, 0.9595, 0.7159], ["Be", 0.4426, 0.512, 0.6813], ["O", 0.3527, 0.6713, 0.6989], ["O", 0.3571, 0.627, 0.4209], ["O", 0.126, 0.4732, 0.6861], ["O", 0.1672, 0.706, 0.6887], ["Be", 0.5527, 0.1197, 0.8145], ["O", 0.6492, 0.2655, 0.4832], ["Be", 0.1464, 0.8281, 0.6987], ["O", 0.9499, 0.319, 0.4825], ["Be", 0.8625, 0.4941, 0.6055], ["O", 0.6034, 0.646, 0.5689], ["O", 0.372, 0.0392, 0.562], ["Be", 0.9478, 0.7821, 0.2729], ["Be", 0.3942, 0.2225, 0.294], ["O", 0.4902, 0.5505, 0.8765], ["Be", 0.0078, 0.2304, 0.7243], ["O", 0.6715, 0.117, 0.7682], ["O", 0.4062, 0.3595, 0.2971], ["O", 0.9481, 0.7105, 0.5019], ["O", 0.9424, 0.1451, 0.5494], ["Be", 0.5359, 0.1836, 0.3617], ["O", 0.5669, 0.0202, 0.4762], ["Be", 0.1466, 0.1213, 0.2953], ["Be", 0.1427, 0.1723, 0.6362], ["O", 0.3135, 0.8086, 0.78], ["Be", 0.9721, 0.3978, 0.673], ["Be", 0.7383, 0.697, 0.3207], ["Be", 0.3777, 0.7189, 0.5685], ["O", 0.6802, 0.5501, 0.311], ["Be", 0.8298, 0.5812, 0.4765], ["O", 0.8029, 0.8123, 0.864], ["O", 0.7476, 0.7043, 0.7639], ["Be", 0.8923, 0.7781, 0.6714], ["Be", 0.2886, 0.0311, 0.4214], ["O", 0.3739, 0.8265, 0.5362], ["O", 0.9676, 0.8562, 0.4152], ["Be", 0.6985, 0.8603, 0.3808], ["O", 0.1653, 0.2511, 0.2739], ["O", 0.9962, 0.3691, 0.3019], ["Be", 0.0799, 0.3628, 0.35], ["Be", 0.2228, 0.3231, 0.5221], ["Be", 0.8621, 0.3611, 0.3273], ["O", 0.5125, 0.5596, 0.4785], ["O", 0.4441, 0.6796, 0.8009], ["O", 0.7561, 0.6728, 0.658], ["O", 0.2861, 0.2375, 0.6354], ["Be", 0.3633, 0.5897, 0.7547], ["O", 0.9235, 0.4975, 0.6738], ["Be", 0.6478, 0.2745, 0.2785], ["Be", 0.2325, 0.4896, 0.41], ["O", 0.823, 0.2844, 0.3907], ["O", 0.5918, 0.8134, 0.8779], ["Be", 0.0731, 0.002, 0.3885], ["Be", 0.5136, 0.8823, 0.8719], ["O", 0.3724, 0.4663, 0.7362], ["Be", 0.7209, 0.1798, 0.3517], ["O", 0.0914, 0.475, 0.3915], ["Be", 0.4915, 0.0164, 0.4133], ["Be", 0.6884, 0.0502, 0.8192], ["O", 0.222, 0.5828, 0.7798], ["O", 0.4196, 0.0664, 0.7897], ["O", 0.7271, 0.4457, 0.6339], ["O", 0.125, 0.6296, 0.3036], ["O", 0.1463, 0.3755, 0.56], ["Be", 0.0246, 0.6469, 0.6618], ["Be", 0.4415, 0.7755, 0.4126], ["O", 0.7082, 0.4026, 0.248], ["O", 0.0886, 0.2566, 0.6588], ["O", 0.7244, 0.904, 0.5518], ["Be", 0.7693, 0.2131, 0.7287], ["O", 0.2894, 0.3269, 0.8264], ["Be", 0.0521, 0.6981, 0.285], ["Be", 0.6486, 0.1465, 0.505], ["O", 0.4138, 0.279, 0.8872], ["Be", 0.4481, 0.1596, 0.5949], ["Be", 0.4521, 0.3275, 0.5288], ["Be", 0.0906, 0.5953, 0.3669], ["O", 0.4618, 0.9705, 0.7023], ["Be", 0.2567, 0.7042, 0.7382], ["Be", 0.8104, 0.8782, 0.5146], ["O", 0.1972, 0.3827, 0.4617], ["Be", 0.223, 0.6198, 0.6636], ["Be", 0.6608, 0.9815, 0.449], ["Be", 0.6637, 0.6234, 0.5098], ["O", 0.0524, 0.144, 0.8388], ["Be", 0.9412, 0.8295, 0.4814], ["O", 0.3914, 0.8685, 0.4243], ["Be", 0.8248, 0.2861, 0.5723], ["O", 0.805, 0.0731, 0.4526], ["O", 0.1705, 0.8523, 0.5563], ["O", 0.8585, 0.484, 0.3385], ["Be", 0.8284, 0.1815, 0.6552], ["O", 0.0947, 0.8417, 0.2826], ["Be", 0.8938, 0.9384, 0.3231], ["O", 0.4338, 0.1161, 0.4128], ["Be", 0.5305, 0.4621, 0.3248], ["O", 0.7485, 0.2447, 0.2964], ["O", 0.078, 0.5273, 0.5145], ["O", 0.7893, 0.0159, 0.8337], ["Be", 0.7966, 0.0477, 0.5749], ["O", 0.9406, 0.0933, 0.7455], ["Be", 0.9542, 0.3255, 0.4183], ["O", 0.8469, 0.8132, 0.2899], ["Be", 0.147, 0.2737, 0.8132], ["Be", 0.8729, 0.1733, 0.5011], ["Be", 0.8813, 0.0968, 0.3989], ["Be", 0.1393, 0.2658, 0.4131], ["Be", 0.934, 0.4452, 0.4986], ["O", 0.6145, 0.2704, 0.8251], ["Be", 0.5134, 0.6798, 0.8504], ["O", 0.4367, 0.1562, 0.6568], ["Be", 0.5964, 0.0685, 0.7082], ["O", 0.5359, 0.2996, 0.5695], ["O", 0.0394, 0.0505, 0.6126], ["Be", 0.692, 0.6984, 0.7079], ["O", 0.2289, 0.0265, 0.4767], ["Be", 0.383, 0.0275, 0.6837], ["O", 0.2218, 0.0784, 0.8262], ["Be", 0.6679, 0.4845, 0.3822], ["Be", 0.0271, 0.0739, 0.5485], ["Be", 0.1399, 0.4597, 0.7519], ["Be", 0.2905, 0.2077, 0.8534], ["Be", 0.7881, 0.7301, 0.4175], ["Be", 0.5123, 0.2925, 0.847], ["Be", 0.0381, 0.7355, 0.5486], ["Be", 0.4742, 0.7207, 0.6649], ["O", 0.4589, 0.3175, 0.4685], ["O", 0.001, 0.2355, 0.3907], ["Be", 0.73, 0.8859, 0.8608], ["Be", 0.6869, 0.3822, 0.5272], ["Be", 0.1775, 0.1169, 0.4737], ["Be", 0.914, 0.0044, 0.6449], ["O", 0.1837, 0.9472, 0.3783], ["Be", 0.7848, 0.6028, 0.7722], ["O", 0.3699, 0.5967, 0.5344], ["Be", 0.9237, 0.0831, 0.8086], ["Be", 0.1827, 0.963, 0.3142], ["Be", 0.5906, 0.3924, 0.6207], ["Be", 0.0975, 0.4093, 0.5031], ["Be", 0.2794, 0.3487, 0.313], ["O", 0.2222, 0.3847, 0.3602], ["O", 0.9732, 0.9243, 0.7911], ["O", 0.5169, 0.3976, 0.804], ["O", 0.924, 0.3073, 0.6156], ["Be", 0.8958, 0.5641, 0.3939], ["O", 0.8179, 0.984, 0.3585], ["O", 0.1653, 0.1788, 0.5242], ["Be", 0.4937, 0.4456, 0.4428], ["Be", 0.3732, 0.3515, 0.7668], ["O", 0.633, 0.3338, 0.3931], ["H", 0.197, 0.2641, 0.237], ["H", 0.6465, 0.4242, 0.2366], ["H", 0.9702, 0.3067, 0.2738], ["H", 0.098, 0.5498, 0.2855], ["H", 0.5186, 0.5592, 0.9135], ["H", 0.9574, 0.664, 0.8255], ["H", 0.7595, 0.7355, 0.8843], ["H", 0.3203, 0.8256, 0.8743]]}, "structure_after_r2scan": {"lattice_angstrom": [[12.271, 0.0, 0.0], [-6.135, 10.627, 0.0], [0.0, 0.0, 24.59]], "sites_fractional": [["Mo", 0.1828, 0.7552, 0.0711], ["Te", 0.8473, 0.4201, 0.9981], ["Te", 0.8534, 0.4242, 0.1449], ["Mo", 0.344, 0.0858, 0.0718], ["Te", 0.014, 0.7547, 0.9983], ["Te", 0.0139, 0.7564, 0.1422], ["Mo", 0.18, 0.2526, 0.0719], ["Te", 0.8438, 0.9222, 0.9988], ["Te", 0.8481, 0.9222, 0.1456], ["Mo", 0.344, 0.5863, 0.0734], ["Te", 0.0125, 0.2531, 0.999], ["Te", 0.0129, 0.2557, 0.1441], ["Mo", 0.5139, 0.9245, 0.0733], ["Te", 0.1828, 0.5889, 0.9976], ["Te", 0.1791, 0.5889, 0.1458], ["Mo", 0.5133, 0.4218, 0.0726], ["Te", 0.1806, 0.0887, 0.9972], ["Te", 0.1776, 0.0855, 0.1448], ["Mo", 0.6814, 0.755, 0.0731], ["Te", 0.3453, 0.4207, 0.0001], ["Te", 0.3457, 0.4197, 0.1457], ["Mo", 0.844, 0.0867, 0.0726], ["Te", 0.5118, 0.7541, 0.002], ["Te", 0.5133, 0.7552, 0.1458], ["Mo", 0.6846, 0.2552, 0.0735], ["Te", 0.3486, 0.923, 0.9985], ["Te", 0.3452, 0.9212, 0.1459], ["Mo", 0.8463, 0.5861, 0.0713], ["Te", 0.5169, 0.2544, 0.0009], ["Te", 0.5117, 0.2521, 0.1443], ["Mo", 0.0128, 0.9238, 0.0704], ["Te", 0.6794, 0.5881, 0.9994], ["Te", 0.6819, 0.5879, 0.1455], ["Mo", 0.0165, 0.4243, 0.0708], ["Te", 0.6801, 0.0886, 0.9991], ["Te", 0.6806, 0.0884, 0.1474], ["O", 0.5086, 0.4396, 0.6432], ["O", 0.7472, 0.1427, 0.5453], ["Be", 0.3626, 0.3615, 0.6148], ["O", 0.8891, 0.8882, 0.6863], ["Be", 0.4305, 0.8865, 0.4845], ["O", 0.2626, 0.0926, 0.2888], ["Be", 0.9371, 0.9566, 0.7395], ["Be", 0.46, 0.5301, 0.541], ["O", 0.3148, 0.4577, 0.6346], ["Be", 0.0745, 0.8078, 0.3954], ["O", 0.5919, 0.0761, 0.3679], ["O", 0.8633, 0.466, 0.4508], ["O", 0.8785, 0.656, 0.8199], ["O", 0.5542, 0.649, 0.6811], ["Be", 0.0193, 0.252, 0.5928], ["O", 0.3735, 0.3776, 0.5501], ["O", 0.0011, 0.7465, 0.6803], ["Be", 0.1893, 0.3828, 0.6682], ["O", 0.529, 0.4578, 0.3849], ["Be", 0.5315, 0.2444, 0.4432], ["Be", 0.2586, 0.4967, 0.5813], ["O", 0.3674, 0.7782, 0.8764], ["Be", 0.6199, 0.5975, 0.6308], ["Be", 0.107, 0.5837, 0.5671], ["O", 0.0395, 0.6694, 0.3897], ["O", 0.9483, 0.9297, 0.5133], ["O", 0.6915, 0.7249, 0.3705], ["Be", 0.3512, 0.1947, 0.6819], ["Be", 0.6221, 0.367, 0.784], ["Be", 0.8002, 0.5145, 0.2885], ["O", 0.7822, 0.5883, 0.4116], ["O", 0.8235, 0.3929, 0.5517], ["Be", 0.7832, 0.4582, 0.69], ["Be", 0.3992, 0.5806, 0.4717], ["Be", 0.3354, 0.7101, 0.8157], ["Be", 0.4287, 0.4065, 0.8549], ["O", 0.6978, 0.1613, 0.6724], ["O", 0.9056, 0.2644, 0.713], ["O", 0.0038, 0.6136, 0.5923], ["Be", 0.6083, 0.7719, 0.577], ["O", 0.1539, 0.1354, 0.4149], ["O", 0.6993, 0.5035, 0.5127], ["Be", 0.0831, 0.0305, 0.8231], ["O", 0.3379, 0.2122, 0.7425], ["Be", 0.8624, 0.7814, 0.8101], ["O", 0.0407, 0.0129, 0.3264], ["O", 0.821, 0.0453, 0.6372], ["O", 0.7316, 0.4601, 0.7473], ["O", 0.571, 0.0141, 0.8541], ["O", 0.9169, 0.6331, 0.2625], ["Be", 0.3147, 0.0944, 0.7796], ["O", 0.5905, 0.8468, 0.4156], ["Be", 0.3648, 0.9287, 0.755], ["O", 0.746, 0.7355, 0.4793], ["O", 0.2285, 0.6084, 0.5991], ["O", 0.5129, 0.2038, 0.3013], ["Be", 0.3053, 0.8789, 0.5637], ["Be", 0.2359, 0.979, 0.5337], ["Be", 0.7499, 0.3318, 0.4266], ["O", 0.4931, 0.761, 0.6071], ["O", 0.1013, 0.3165, 0.7679], ["O", 0.2525, 0.9445, 0.7103], ["Be", 0.4384, 0.5019, 0.6817], ["O", 0.349, 0.6602, 0.6987], ["O", 0.3541, 0.6166, 0.4205], ["O", 0.1232, 0.4601, 0.6857], ["O", 0.1616, 0.691, 0.6882], ["Be", 0.5458, 0.1099, 0.8154], ["O", 0.6479, 0.2541, 0.4832], ["Be", 0.1435, 0.8147, 0.696], ["O", 0.9479, 0.3077, 0.4823], ["Be", 0.8583, 0.4816, 0.6051], ["O", 0.5967, 0.6311, 0.5695], ["O", 0.3666, 0.0267, 0.5644], ["Be", 0.9503, 0.7702, 0.2729], ["Be", 0.3944, 0.2129, 0.2919], ["O", 0.492, 0.5487, 0.8772], ["Be", 0.006, 0.218, 0.7244], ["O", 0.6702, 0.1089, 0.7678], ["O", 0.4053, 0.3495, 0.2959], ["O", 0.9434, 0.7019, 0.501], ["O", 0.9399, 0.1325, 0.5487], ["Be", 0.5364, 0.1729, 0.3609], ["O", 0.5651, 0.0085, 0.4763], ["Be", 0.1469, 0.1094, 0.2923], ["Be", 0.1397, 0.1579, 0.6364], ["O", 0.3074, 0.798, 0.7793], ["Be", 0.9695, 0.3854, 0.6726], ["Be", 0.7373, 0.6845, 0.3209], ["Be", 0.3733, 0.7074, 0.5682], ["O", 0.6795, 0.5377, 0.3116], ["Be", 0.8265, 0.5723, 0.4765], ["O", 0.8049, 0.8081, 0.8653], ["O", 0.7466, 0.6966, 0.7643], ["Be", 0.8893, 0.7665, 0.6712], ["Be", 0.2929, 0.0201, 0.4204], ["O", 0.3685, 0.8147, 0.5357], ["O", 0.9904, 0.8621, 0.4155], ["Be", 0.6951, 0.8485, 0.38], ["O", 0.1643, 0.2403, 0.2729], ["O", 0.995, 0.3574, 0.3014], ["Be", 0.0781, 0.3511, 0.3492], ["Be", 0.2198, 0.3102, 0.5221], ["Be", 0.8624, 0.3521, 0.3267], ["O", 0.5037, 0.5421, 0.4782], ["O", 0.4386, 0.6704, 0.8016], ["O", 0.7525, 0.6617, 0.658], ["O", 0.2835, 0.2237, 0.6364], ["Be", 0.3581, 0.5796, 0.7556], ["O", 0.9194, 0.4842, 0.6736], ["Be", 0.6471, 0.2662, 0.2771], ["Be", 0.2302, 0.4797, 0.4091], ["O", 0.8227, 0.274, 0.3903], ["O", 0.5925, 0.8096, 0.8756], ["Be", 0.0827, 0.9982, 0.387], ["Be", 0.5131, 0.8772, 0.8718], ["O", 0.367, 0.4565, 0.7364], ["Be", 0.7208, 0.1697, 0.3505], ["O", 0.088, 0.4626, 0.3915], ["Be", 0.493, 0.0061, 0.4126], ["Be", 0.6871, 0.0449, 0.8196], ["O", 0.2163, 0.5713, 0.7795], ["O", 0.4139, 0.054, 0.7891], ["O", 0.7233, 0.4339, 0.6337], ["O", 0.1265, 0.6188, 0.3042], ["O", 0.1431, 0.3629, 0.5594], ["Be", 0.0199, 0.6333, 0.6614], ["Be", 0.4387, 0.7651, 0.4123], ["O", 0.7066, 0.3949, 0.247], ["O", 0.0865, 0.2435, 0.6587], ["O", 0.7212, 0.8899, 0.5519], ["Be", 0.7678, 0.2026, 0.728], ["O", 0.287, 0.3226, 0.828], ["Be", 0.0545, 0.6869, 0.2835], ["Be", 0.6458, 0.1347, 0.5056], ["O", 0.4138, 0.2802, 0.8894], ["Be", 0.4458, 0.1488, 0.5961], ["Be", 0.4481, 0.3138, 0.529], ["Be", 0.0891, 0.5844, 0.3669], ["O", 0.4614, 0.9597, 0.7019], ["Be", 0.2508, 0.6919, 0.7384], ["Be", 0.8041, 0.8598, 0.514], ["O", 0.1972, 0.3734, 0.4612], ["Be", 0.2196, 0.6073, 0.6634], ["Be", 0.6595, 0.9697, 0.4495], ["Be", 0.6575, 0.6079, 0.5123], ["O", 0.0507, 0.1356, 0.8395], ["Be", 0.9535, 0.8275, 0.4771], ["O", 0.3897, 0.8589, 0.4239], ["Be", 0.8223, 0.274, 0.5722], ["O", 0.8034, 0.0618, 0.4524], ["O", 0.1647, 0.8406, 0.5561], ["O", 0.8578, 0.4743, 0.3387], ["Be", 0.8259, 0.1686, 0.6548], ["O", 0.0975, 0.8305, 0.2825], ["Be", 0.8972, 0.9264, 0.3247], ["O", 0.4372, 0.1065, 0.4128], ["Be", 0.5283, 0.4509, 0.3242], ["O", 0.7482, 0.2372, 0.2958], ["O", 0.0766, 0.5169, 0.5138], ["O", 0.7891, 0.0116, 0.8336], ["Be", 0.7942, 0.0339, 0.5745], ["O", 0.9404, 0.0817, 0.7459], ["Be", 0.9533, 0.3132, 0.4181], ["O", 0.8499, 0.8, 0.2928], ["Be", 0.1446, 0.2658, 0.8143], ["Be", 0.8708, 0.1614, 0.5007], ["Be", 0.8811, 0.0838, 0.399], ["Be", 0.1425, 0.2572, 0.4118], ["Be", 0.9325, 0.4353, 0.498], ["O", 0.606, 0.2605, 0.8248], ["Be", 0.5132, 0.6753, 0.8502], ["O", 0.4399, 0.1498, 0.6583], ["Be", 0.5949, 0.0589, 0.7085], ["O", 0.5316, 0.287, 0.5698], ["O", 0.0362, 0.0375, 0.6116], ["Be", 0.69, 0.6892, 0.7082], ["O", 0.2326, 0.0166, 0.4758], ["Be", 0.3828, 0.0158, 0.6814], ["O", 0.2238, 0.0763, 0.8296], ["Be", 0.6642, 0.4686, 0.3808], ["Be", 0.0229, 0.0594, 0.5471], ["Be", 0.1352, 0.4482, 0.7519], ["Be", 0.2882, 0.2055, 0.8577], ["Be", 0.7435, 0.6912, 0.4199], ["Be", 0.5127, 0.2922, 0.8496], ["Be", 0.0313, 0.7247, 0.5487], ["Be", 0.471, 0.7113, 0.6651], ["O", 0.4552, 0.3031, 0.4685], ["O", 0.0011, 0.2231, 0.391], ["Be", 0.7321, 0.882, 0.8614], ["Be", 0.6859, 0.371, 0.5268], ["Be", 0.1844, 0.1102, 0.4721], ["Be", 0.9122, 0.992, 0.645], ["O", 0.1971, 0.9393, 0.3751], ["Be", 0.7804, 0.5928, 0.7734], ["O", 0.3655, 0.5845, 0.5342], ["Be", 0.9229, 0.0765, 0.8089], ["Be", 0.1927, 0.9531, 0.3115], ["Be", 0.5854, 0.3778, 0.6218], ["Be", 0.0956, 0.3984, 0.5027], ["Be", 0.278, 0.3386, 0.3115], ["O", 0.2213, 0.3759, 0.3589], ["O", 0.9756, 0.9146, 0.7922], ["O", 0.5148, 0.3937, 0.8049], ["O", 0.922, 0.2951, 0.6152], ["Be", 0.8946, 0.5564, 0.3935], ["O", 0.8181, 0.9692, 0.3596], ["O", 0.1625, 0.1653, 0.5228], ["Be", 0.486, 0.4294, 0.4421], ["Be", 0.3711, 0.3452, 0.7683], ["O", 0.6326, 0.3223, 0.3929], ["H", 0.1923, 0.2557, 0.2354], ["H", 0.6461, 0.4183, 0.2353], ["H", 0.9697, 0.2959, 0.2727], ["H", 0.1037, 0.5409, 0.2852], ["H", 0.5356, 0.56, 0.9112], ["H", 0.9521, 0.6509, 0.8275], ["H", 0.765, 0.7349, 0.8883], ["H", 0.3198, 0.8215, 0.8768]]}, "definitions": "The barrier for holes is the channel's valence edge less the insulator's, and that for electrons is the insulator's conduction edge less the channel's. By our own rule, the glass's valence edge passes over one filled level for every 20 anions, which in oxides usually puts it 0.2 to 0.7 eV under the highest, and with nitrogen can put it further. Its conduction edge passes over up to as many empty levels that are spread over fewer than ten atoms.", "run_times": ["r²SCAN and HSE06 on the channel in our DFT code, 2 runs (3 to 12 atoms): 17 to 235 s each on 16 vCPUs (AMD EPYC, Intel Xeon).", "melt, quench and vibrations of the glass with PET-MAD, 6 runs (152 atoms): 3,662 to 5,825 s each on 4 vCPUs (AMD EPYC).", "r²SCAN relaxation of the glass in our DFT code, 6 runs (152 atoms): 61 to 230 s each on 16 vCPUs (AMD EPYC, Intel Xeon).", "levels of the glass in our DFT code, once with HSE06 and twice with dielectric-dependent PBE0, 6 runs (152 atoms): 126 to 235 s each on 16 vCPUs (AMD EPYC, Intel Xeon).", "melt and quench of the film with PET-MAD, 16 runs (220 atoms): 1,526 to 5,645 s each on 4 vCPUs (AMD EPYC, Intel Xeon).", "relaxation of the sheet on the film with PET-MAD and D3, 16 runs (256 atoms): 835 to 1,435 s each on 4 vCPUs (AMD EPYC).", "r²SCAN+rVV10 relaxation of the stack in our DFT code, 16 runs (256 atoms): 81 to 168 s each on 16 vCPUs (AMD EPYC)."]}